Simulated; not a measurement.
{"formula": "Tl3InNp2Se6", "space_group": "C2/m", "property": "relaxed structure and formation energy", "method": {"name": "r²SCAN+rVV10", "program": "dft", "known_error": "On compounds of Pa to Cm in our tests, with or without rVV10, it missed over 50 measured formation enthalpies by 0.07 to 0.08 eV per atom and 147 volumes by 2.2% on average."}, "notes": ["A learned potential took the relaxation's first steps, and DFT finished it. No distortion of lower symmetry was looked for, except any that an order of spins or orbitals brings, so the crystal may be unstable against one.", "The values with spin–orbit coupling rest on a further run, with no atom moved and the spins started along c. All the others leave it out. With Pa to Cm we haven't tested the coupling's effect on the formation energy against measurement, and it can differ much between functionals and between programs.", "The hull is built from a list of measured and predicted phases of these elements, in the same method. Most of those were relaxed by a learned potential and then loosely by DFT, which in a few left the potential's cell as it was.", "In our tests the cohesive energies of Th to Cm missed by up to 1 eV per atom.", "Without spin–orbit coupling, which lowers free atoms of Tl, Pb, Bi and Po, the cohesive energy is too high.", "A label such as Tl1 counts that element's sites, in the structure's order.", "The formation energy is relative to hcp Tl, fcc In, α-Np and trigonal Se.", "Our list of phases has no other structure of this formula, so none was compared.", "A partly filled 5f shell has several states in r²SCAN, and a calculation can end in one that is up to 0.1 eV per atom above the lowest, with another gap and another ranking of the magnetic orders.", "The moments on neptunium are the spins alone, without the orbital moment, which opposes the spin and is usually as large or larger. The real moments on neptunium, and their order, may be quite different, or they may vanish.", "Neptunium has no stable isotope, so this crystal is radioactive.", "r²SCAN+rVV10 can give a metal moments that are too large, or that the real one lacks, and can choose the wrong order."], "caution": "Some of these results are doubtful; see the notes after them.", "values": {"formation_energy_eV_per_atom": -1.092, "energy_above_hull_meV_per_atom": 41, "cohesive_energy_eV_per_atom": 4.07, "band_gap_eV": 0.0, "states_at_fermi_level_per_eV_per_atom": 0.04, "unenhanced_sommerfeld_coefficient_mJ_per_K2_per_mol_of_atoms": 0.09, "density_g_per_cm3": 7.94, "volume_Å3_per_atom": 29.19, "magnetic_order": "ferromagnetic", "kind_of_order_is_decided_in_this_method": false, "net_moment_μB_per_formula_unit": 8.0, "formation_energy_with_spin_orbit_eV_per_atom": -1.025, "band_gap_with_spin_orbit_eV": 0.0, "states_at_fermi_level_with_spin_orbit_per_eV_per_atom": 0.1, "dimensions_of_bonding": 3, "is_polar": false, "nearest_neighbours_Å": {"In–Se": 2.79, "Np–Se": 2.93, "Tl–Se": 3.28}, "neighbours": {"Tl1": "6 Se (4 at 3.28 and 2 at 3.35 Å) [TlSe₆ octahedron, angles 76 to 104°]", "Tl2": "6 Se (2 at 3.28, 2 at 3.29 and 2 at 3.35 Å) [TlSe₆ octahedron, angles 76 to 103°]", "In": "6 Se (4 at 2.79 and 2 at 2.85 Å) [InSe₆ octahedron]", "Np": "6 Se (2 at 2.93 and 4 at 2.94 Å) [NpSe₆ octahedron, angles 82 to 94°]", "Se1": "1 In at 2.85 Å, 2 Np at 2.94 Å and 3 Tl (2 at 3.28 and 1 at 3.35 Å)", "Se2": "1 In at 2.79 Å, 2 Np at 2.93 and 2.94 Å and 3 Tl (1 at 3.28, 1 at 3.29 and 1 at 3.35 Å)"}, "lowest_mixture_of_other_formulas": [{"formula": "TlNpSe2", "space_group": "R-3m", "share_of_atoms": 0.667, "formation_energy_eV_per_atom": -1.367, "structure_is_from": "OQMD"}, {"formula": "TlInSe2", "space_group": "I4/mcm", "share_of_atoms": 0.333, "formation_energy_eV_per_atom": -0.666, "structure_is_from": "the Materials Project"}], "energy_above_that_mixture_meV_per_atom": 41}, "structure": {"cell": {"a": 7.293, "b": 12.612, "c": 8, "beta": 107.82}, "sites": [["Tl", "2a", 0, 0, 0], ["Tl", "4g", 0, 0.3277, 0], ["In", "2d", 0, 0.5, 0.5], ["Np", "4h", 0, 0.1655, 0.5], ["Se", "4i", 0.25, 0, 0.7121], ["Se", "8j", 0.2272, 0.3406, 0.7037]], "relaxed_in": "r²SCAN+rVV10", "before_relaxation": {"source": "a calculated one from the Alexandria database", "space_group": "C2/m", "cell": {"a": 7.442, "b": 12.801, "c": 7.976, "beta": 107.43}, "sites": [["Tl", "2a", 0, 0, 0], ["Tl", "4g", 0, 0.3408, 0], ["In", "2d", 0, 0.5, 0.5], ["Np", "4h", 0, 0.1681, 0.5], ["Se", "4i", 0.2109, 0, 0.6981], ["Se", "8j", 0.2483, 0.3211, 0.709]]}}, "notes_on_the_results": {"notes": ["The states at the Fermi level are averaged over about 0.1 eV. Its bands overlap so little that this average may be what gives it most of them, so they and the Sommerfeld coefficient are only rough.", "Another state ties with parallel spins, which are shown by convention.", "Through its 6 Se, each Tl shares edges with 6 Tl, 2 In and 4 Np, and corners with 2 In and 4 Np. Through its 6 Se, In shares edges with 6 Tl and 6 Np, and corners with 6 Tl. Through its 6 Se, Np shares edges with 6 Tl, 3 In and 3 Np, and corners with 6 Tl.", "The magnetic order is undecided, since the lowest states are too close to rank with confidence.", "Any gap is under 0.05 eV, as the valence and conduction bands touch or nearly do. r²SCAN puts the filled 5f levels of neptunium too high and the empty ones too low, which can close a gap, and then makes its magnetic order unreliable.", "With spin–orbit coupling it has no gap, as the valence and conduction bands, of both spins together, overlap by at least 0.13 eV. Without it there is none, as they touch.", "Its bands, in r²SCAN+rVV10, touch or overlap only slightly, and that functional can close a real gap."]}, "run_times": {"relaxation_and_ground_state": ["The learned potential PET-OMat, first guess at the structure, which DFT may not use (12 atoms): 8 s on 4 vCPUs (AMD EPYC).", "r²SCAN+rVV10 single point (12 atoms, 3×3×3 k-mesh, spin-polarised): 3.4 min on 4 vCPUs (Intel Xeon).", "r²SCAN+rVV10 single point, 15 runs (spin-polarised): from 46 s (12 atoms, 160 k-points, light settings) to 6.0 min (48 atoms, 40 k-points, light settings) on 16 vCPUs (Intel Xeon), summing to 30 min.", "r²SCAN+rVV10 relaxation, 3 runs (spin-polarised): from 7.9 min (12 atoms, 294 k-points, 2 steps) to 17 min (12 atoms, 5×5×5 k-mesh, 10 steps) on 16 vCPUs (Intel Xeon), summing to 34 min.", "r²SCAN+rVV10 single point with band energies, 4 runs (12 atoms, 294 k-points, spin-polarised): from 3.8 min (bands at 27 k-points) to 5.9 min (bands at 20 k-points) on 16 vCPUs (Intel Xeon), summing to 20 min.", "r²SCAN+rVV10 single point with density of states (12 atoms, 63 k-points, 504-point k-mesh for the density of states, spin-polarised): 69 s on 16 vCPUs (Intel Xeon).", "r²SCAN+rVV10+SOC single point with density of states (12 atoms, 63 k-points, 504-point k-mesh for the density of states): 8.7 min on 16 vCPUs (Intel Xeon).", "r²SCAN+rVV10+SOC single point with band energies (12 atoms, 63 k-points, bands at 18 k-points): 5.8 min on 16 vCPUs (AMD EPYC).", "Together these used 27 vCPU-hours."]}}